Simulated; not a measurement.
{"step": "Ru(dmbd)(CO)3* → Ru(CO)3* + dmbd*", "covered_by": "H*, 26 in the cell, or 16.1 a nm²", "abbreviations": {"dmbd": "2,3-dimethylbutadiene, C6H10"}, "face": "RuAl(100)", "about": "Part of a network of reactions for the thermal atomic layer deposition of RuAl on itself. The slab was cut from the crystal at rev-vdW-DF2's lattice (a = 2.993 Å), and is 8.8 Å thick, with its lowest 57% of atoms held and Al outermost. In rev-vdW-DF2 it had the lowest surface energy of 8 endings of 5 low-index faces that aren't polar, each in its smallest cell, at chemical potentials midway between those of the film's equilibria with its two neighbouring solids. In rev-vdW-DF2's tests of this slab with Cl, CO and an adatom, a finer k-mesh than the energies' moved an energy of adsorption by up to 0.02 eV (0.9%), a wider cell (where the site was the same) by 0.02 eV (0.9%), and more held layers by 0.02 eV (1.2%), where the percentages are of those energies' mean size.", "method": "Plane-wave PAW DFT in our DFT code. rev-vdW-DF2 made the structures and vibrations, from starts that learned potentials proposed, and r²SCAN+rVV10, optB88-vdW and RPBE are single points on those structures. optB88-vdW is close kin to rev-vdW-DF2, so their agreement shows little. RPBE has no dispersion, so it binds large fragments too weakly, to the slab and to each other. A star marks what is adsorbed. Energies are electronic, with no zero-point energy unless they say so. PET-MAD ran with D3 dispersion. The slab is Al72Ru54, with its lowest 72 atoms held, in a cell of 1.61 nm² by 27.5 Å, with a dipole correction. Its k-mesh is 2×2 shifted for structures and 3×3 for energies, which are extrapolated from a Gaussian smearing of 0.2 eV. Each energy had a search for lower electronic states. rev-vdW-DF2's also tested for a magnet, and the other methods have spin only where it found one. In a bond or a structure the slab's atoms are marked (s) and the layer's (l), and z is from the slab's highest atom under the layer alone. Atoms count as bonded within 1.22 times the sum of their covalent radii plus 0.1 Å, and hollows of different stacking aren't told apart. Wavenumbers are with the slab held still, so by the reduced mass the stretch of a bond to one of its atoms is too low, by up to about half where that atom is much the lighter. The layer is held still too, so the stretch of a heavy atom's bond to one of its light atoms can be several times too low. The layer's copies are spectators, and whatever the equation names is added to them. Every structure has that same count, which stay whole on the slab but are arranged anew, and its energy is taken against the layer alone, as its own search arranged it, which needn't be the lowest way. What is added can squeeze the spectators into the rest of a small cell, which can cost more than on a wide face at this coverage. Only a metal atom that is added, bare or in a complex, may bond to spectators, and not if one of its ligands is their like. Any other bond to one counts as another species, and so as another step. Whether such a layer would form, or last at a process's temperature, isn't tested here. Each reactant and product is at its lowest found, in a cell of its own with the whole layer. But Ru(dmbd)(CO)3* was sought by landing the free molecule, so a lower form may lie behind a barrier. A path may pass through such a form, and the values still count from the given one.", "the_layer_alone_in_rev-vdW-DF2": {"copies_by_their_bonds": {"H to 1 Ru": 15, "H to 1 Al": 11}}, "search": "The learned potential PET-MAD began 64 scans, tried tops in 96 further arrangements of the spectators, and refined the lowest. DFT tried 3 of its lowest paths, and a lower one may exist. Moves between sites, of the spectators too, are taken to be faster than the step.", "known_errors": ["Against 15 barriers of small molecules on Ru, Rh, Ir and NiAl, derived from measurements (three are those of functionals that match molecular beams, one of them RPBE), the mean absolute error was 0.41 eV (46% of the mean size) in rev-vdW-DF2, 0.50 (55%) in r²SCAN+rVV10, 0.35 (39%) in optB88-vdW and 0.16 (18%) in RPBE. On average rev-vdW-DF2 put the 7 from the gas 0.56 eV (77%) too low, the 5 splittings on the surface 0.29 eV (31%) too low and the 3 recombinations 0.28 eV (22%) too high. In rev-vdW-DF2, 29 differences between them of over 0.2 eV (0.87 on average) were 58% off, and 86% had the right sign. So rev-vdW-DF2 missed our pass mark (0.2 eV and 25%, with differences under 50% off and 85% right in sign). RPBE met it. Trends between faces are barely tested. No measured case had a halogen, a precursor or a large ligand, or was on Mo or a silicide.", "In all 26 whole reactions that were checked against tabulated enthalpies (of metal halides, carbonyls and RuO₄), all four methods put the way from the gaseous precursor to the film too far uphill, by a mean 1.6 to 1.9 eV a molecule (47% to 57% of the mean size). Their spread doesn't show this error, and how it's shared among the steps is unknown.", "That check is of clean faces. Among spectators only two values were checked, water's binding among O on Ru and CO's barrier to burning among O on Rh (with 0.44 of a layer, against the measured 0.5), and the mean absolute error was 0.18 eV (20% of the mean size) in rev-vdW-DF2, 0.33 (37%) in r²SCAN+rVV10, 0.18 (21%) in optB88-vdW and 0.27 (30%) in RPBE. These are too few for a pass.", "A lower arrangement may exist. A fragment that is no step's reactant has seldom had such a start.", "Of 161 random states and tops on covered faces, a search twice as long from another seed found one lower by over 0.1 eV for 29 (18%), by 1.12 eV at most, and only a higher one for 25. It found one for 1 of the 2 that had none.", "In 14 random cases with no spin in the narrower cells, VASP's r²SCAN+rVV10 gave the saddles' heights over their two ends within 0.008 eV of this program's on average (1.0% of their mean size), and 0.04 eV at worst."], "outcome": "The top is a saddle that was converged on DFT's forces, with a negative curvature along its mode. DFT relaxations from its two sides gave the structures before and after it. Those could stop at 0.05 eV/Å, so either may be a shelf and no true minimum. It's the highest point of a path of several stages, not all of which DFT followed. The reactants are still whole on both sides of this saddle, so it only changes how they're bound. A further search went on from there towards the products, and its top lies 0.07 eV lower in rev-vdW-DF2, though that is no converged saddle.", "top_above_the_reactants_eV": {"covered": {"rev-vdW-DF2": 0.3, "r²SCAN+rVV10": 0.36, "optB88-vdW": 0.27, "RPBE": 0.31, "range": "0.09 eV, 29% of their mean size (0.09 eV without RPBE)"}, "clean": {"r²SCAN+rVV10": 0.56, "RPBE": 0.41}}, "top_above_the_free_molecule_eV": {"covered": {"rev-vdW-DF2": -2.07, "r²SCAN+rVV10": -2.44, "optB88-vdW": -2.21, "RPBE": 0.09, "range": "2.53 eV, 149% of their mean size (0.37 eV without RPBE)", "signs": "differ, but only by RPBE's"}, "clean": {"r²SCAN+rVV10": -0.82, "optB88-vdW": -1.06, "RPBE": 0.55}}, "rise_of_the_top_from_the_clean_face_eV": {"r²SCAN+rVV10": -1.62, "optB88-vdW": -1.15, "RPBE": -0.46, "signs": "agree"}, "entrance": "PET-MAD pressed the molecule through the layer onto the slab and lifted it off in several ways, and DFT relaxed only the highest point of the lowest one or two, with the height of its centre held and springs that keep its bonds from stretching far, which can raise it. A point whose layer then moved by over 0.8 Å is passed over, so the easiest way in may be lower. It lay 2.3 Å from the slab, and at -0.85 eV against the free molecule in rev-vdW-DF2. So no clear barrier over the gas was seen, but the potential may hide one further in.", "rates": {"about": "By transition-state theory, at kT/h over the highest in free energy of the top and the two sides, with no tunnelling, diffusion or count of equivalent paths. Where two fragments meet, a constant is per site, and is to be multiplied by both coverages. The adsorbate's atoms vibrate harmonically on a rigid slab, with imaginary modes and those under 50 cm⁻¹ raised to that, which understates the entropy of what is loosely bound. They leave out the layer's own vibrations and the entropy of its arrangements. The products apart have no energy here, so no rise to them is counted.", "°C": [200, 300, 400], "forward": {"rev-vdW-DF2_zero_point_change_to_the_top_eV": -0.03, "rev-vdW-DF2_prefactor_over_the_top_at_300_°C_per_s": "3.3e+12", "log10_rate_constant_per_s": {"rev-vdW-DF2": [9.6, 10.1, 10.5], "r²SCAN+rVV10": [8.9, 9.6, 10.0], "optB88-vdW": [10.0, 10.4, 10.8], "RPBE": [9.5, 10.0, 10.4], "range": [1.1, 0.8, 0.8], "range_without_RPBE": [1.1, 0.8, 0.8]}}, "from_the_gas": {"about": "Of an ideal gas that is trapped at every collision, and then either leaves or takes this step, on 15 sites a nm². It assumes a free way to where the path begins, which may be a ready hole in the layer, so the real chance may be orders of magnitude lower.", "collisions_per_site_and_s_at_10_Pa": [4900.0, 4500.0, 4100.0], "log10_chance_per_collision_if_the_way_in_is_free": {"rev-vdW-DF2": [0.0, 0.0, 0.0], "r²SCAN+rVV10": [0.0, 0.0, 0.0], "optB88-vdW": [0.0, 0.0, 0.0], "RPBE": [-8.8, -8.6, -8.4], "range": [8.8, 8.6, 8.4], "range_without_RPBE": [0.0, 0.0, 0.0]}}}, "in_rev-vdW-DF2": {"apart": {"Ru(dmbd)(CO)3*": "Ru to 1 Al; C to 1 Al; O to 1 Al (×2)"}, "along_the_path": {"before": {"eV_against_the_top_on_the_structures_mesh": -0.27, "parting_Ru1–C11_Å": 2.27, "bonded": "Ru to 1 Al; C to 1 Al; O to 1 Al (×2)"}, "top": {"eV_against_the_top_on_the_structures_mesh": 0.0, "parting_Ru1–C11_Å": 2.2, "bonded": "Ru to 1 Al; C to 1 Al; O to 1 Al (×2)"}, "after": {"eV_against_the_top_on_the_structures_mesh": -0.19, "parting_Ru1–C11_Å": 2.38, "bonded": "Ru to 2 Al; C to 1 Al; O to 1 Al (×2)"}}, "at_the_top": {"bonds_to_the_slab_Å": {"Ru1–Al(s)": [2.69], "C2–Al(s)": [2.1], "O19–Al(s)": [1.93], "O23–Al(s)": [1.92]}, "own_bonds_Å": {"C2–C5": 1.46, "C5–C6": 1.5, "C5–C10": 1.42, "Ru1–C11": 2.2, "C10–C11": 1.43, "C10–C14": 1.51, "Ru1–C18": 1.88, "C18–O19": 1.22, "Ru1–C20": 1.91, "C20–O21": 1.16, "Ru1–C22": 1.84, "C22–O23": 1.21}, "bader_charge_e": -1.72, "bader_charges_e": {"Ru1": 0.37, "C2": -0.54, "C5": -0.0, "C6": -0.07, "C10": -0.02, "C11": -0.09, "C14": 0.02, "C18": 0.58, "O19": -1.32, "C20": 0.91, "O21": -1.11, "C22": 0.61, "O23": -1.31}, "work_function_eV": {"the_layer_alone": 5.49, "with_it": 4.82}, "wavenumbers_cm-1": "80i 42 48 70 77 86 115 123 149 168 171 177 184 226 263 278 295 328 367 378 406 410 432 440 452 461 479 495 517 536 563 577 620 654 726 779 890 920 958 970 983 994 1016 1037 1171 1208 1300 1311 1369 1369 1403 1429 1436 1441 1463 1474 1603 1664 1982 2738 2863 2939 2941 2997 3006 3007 3031 3040 3106", "to_the_nearest_spectators_Å": ["H9–H(l) 1.96", "H9–H(l) 2.15", "H4–H(l) 2.28"], "structure_Å": "Ru1 0.00 0.00 2.62; C2 2.52 -2.71 2.07; H3 3.25 -3.54 2.11; H4 3.01 -1.79 2.43; C5 1.32 -3.09 2.81; C6 0.73 -4.43 2.49; H7 -0.21 -4.31 1.89; H8 0.37 -4.98 3.37; H9 1.45 -5.10 1.99; C10 0.68 -2.31 3.80; C11 1.15 -1.02 4.20; H12 0.81 -0.67 5.18; H13 2.19 -0.76 3.98; C14 -0.47 -2.90 4.59; H15 -0.99 -2.11 5.16; H16 -0.08 -3.63 5.32; H17 -1.22 -3.42 3.98; C18 -1.16 -1.39 2.11; O19 -1.79 -2.33 1.67; C20 -0.97 1.17 3.78; O21 -1.60 1.94 4.36; C22 1.41 1.06 2.10; O23 2.33 1.73 1.67; Al(s) 0.26 -0.29 -0.04; Al(s) 2.45 -2.50 -0.02; Al(s) -1.81 -2.45 -0.25; Al(s) 2.44 1.75 -0.25; H(l) 2.53 -6.67 1.52; H(l) 2.52 -4.64 0.18; H(l) 4.55 -0.36 1.55"}}, "notes": ["Ru(dmbd)(CO)3* is bound differently on the clean face (Ru to 1 Al; C to 1 Al; O to 1 Al (×2)), so the two faces' values are of unlike states.", "On the clean face, the reactants are still whole on both sides of the saddle, so it only changes how they're bound.", "The two faces' tops are bound in unlike ways, so their difference includes a change of path."], "run_times": ["a search for a fragment's layers with the learned potential PET-MAD (164 atoms): 2,407 s on 16 vCPUs (Intel Xeon).", "anneals by molecular dynamics, and relaxations with a learned potential, and not DFT (152 atoms): 103 s on one shared H100.", "relaxations with a learned potential, and not DFT (152 atoms): 1 s on one shared H100.", "rev-vdW-DF2 relaxation of a slab in our DFT code, 4 runs (152 atoms): 57 to 400 s each on 16 vCPUs (AMD EPYC, Intel Xeon).", "rev-vdW-DF2 single point on a slab in our DFT code, with a search for lower electronic states, 4 runs (152 to 175 atoms): 84 to 366 s each on 16 vCPUs (AMD EPYC, Intel Xeon).", "a search for a fragment's poses with the learned potential PET-MAD (149 atoms): 1,416 s on 16 vCPUs (AMD EPYC).", "a search for a step's saddles with the learned potential PET-MAD, 3 runs (149 to 175 atoms): 4,772 to 7,654 s each on 16 vCPUs (AMD EPYC, Intel Xeon).", "a search for a fragment's poses among spectators with the learned potential PET-MAD (175 atoms): 2,256 s on 16 vCPUs (AMD EPYC).", "rev-vdW-DF2 search for a saddle and its ends in our DFT code, with the learned potential PET-MAD choosing the steps, 2 runs (175 atoms): 3,869 to 10,086 s each on 16 vCPUs (AMD EPYC, Intel Xeon).", "r²SCAN+rVV10 single point on a slab in our DFT code, with a search for lower electronic states, 2 runs (152 to 175 atoms): 183 to 375 s each on 16 vCPUs (AMD EPYC).", "optB88-vdW single point on a slab in our DFT code, with a search for lower electronic states, 2 runs (152 to 175 atoms): 80 to 104 s each on 16 vCPUs (AMD EPYC).", "RPBE single point on a slab in our DFT code, with a search for lower electronic states, 2 runs (152 to 175 atoms): 87 to 119 s each on 16 vCPUs (Intel Xeon).", "rev-vdW-DF2 force constants of an adsorbate by finite differences in our DFT code, 4 runs (175 atoms): 1,089 to 2,922 s each on 16 vCPUs (AMD EPYC, Intel Xeon)."]}